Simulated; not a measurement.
{"formula": "Y2MgGe2", "space_group": "P4/mbm", "property": "surface energy and work function", "of": {"face": "(1 0 0)", "termination": "half a plane of Mg, with Ge at 0.89 Å beneath it as cut"}, "method": {"name": "r²SCAN on a slab", "program": "dft", "known_error": "In our r²SCAN tests, work functions were 0.2 eV too low on average and up to 0.7 (37 faces of 16 crystals), and five elements' mean surface energies within 21% of measurement; compounds' are untested."}, "notes": ["The surface stress is rough: in our test on one face of a metal, it went from 0.8 to 1.9 N/m with the mesh and the thickness.", "The cut leaves half of one plane on each side, and a face that ends in a whole plane can have very different values.", "The slab is bare and stoichiometric. A learned potential (PET-OMat) chose its cut and starting positions, from which r²SCAN relaxed it. A reconstruction may have been missed, and no other thickness was tried."], "values": {"surface_energy_J_per_m2": 1.26, "work_function_eV": 3.85, "tensile_surface_stress_averaged_over_directions_N_per_m": 0.7, "outer_atoms_move_out_from_slab_middle_A": {"Mg": -0.09}}, "structure": {"cell": {"a": 7.264, "c": 4.242}, "sites": [["Y", "4g", 0.1781, 0.6781, 0], ["Mg", "2b", 0, 0, 0.5], ["Ge", "4h", 0.3775, 0.8775, 0.5]], "relaxed_in": "r²SCAN", "starting_structure": "a calculated one from the Materials Project", "slab": {"atoms": 40, "thickness_A": 14.5, "surface_cell": {"a": 4.24, "b": 14.53, "gamma": 90.0}}}, "ground_state": {"method": "r²SCAN", "program": "dft", "energy_above_hull_meV_per_atom": 0, "magnetic_order": "none"}, "notes_on_the_results": {"notes": ["The cut breaks 13.0 Y–Ge (3.07 Å), 13.0 Y–Mg (3.41 Å), 6.5 Mg–Ge (2.88 Å), 3.2 Ge–Ge (2.52 Å) and 3.2 Y–Y (3.66 Å) bonds per nm², for the two new faces together.", "Another cut of this face gives 1.26 J/m², as the mean of its two sides."]}, "run_times": {"this_property": ["The learned potential PET-OMat, first guess at the structure, which DFT may not use (10 atoms): 14 s on 4 vCPUs (AMD EPYC).", "The learned potential PET-OMat, screening and relaxations of candidate slabs, 4 runs (at most 112 atoms): from 27 s (1 face) to 2.5 min (12 faces) on 16 vCPUs, summing to 4.0 min.", "r²SCAN relaxation in a fixed cell, 2 runs (cell with vacuum): 92 s (20 atoms, 45 k-points, 4 steps) and 2.0 min (30 atoms, 36 k-points, 5 steps) on 4 vCPUs.", "r²SCAN relaxation in a fixed cell (40 atoms, 27 k-points, cell with vacuum, 4 steps): 4 s on one H100 GPU.", "r²SCAN relaxation in a fixed cell, 2 runs (30 atoms, cell with vacuum, 6 steps): 35 s (25 k-points) and 1.8 min (36 k-points) on 16 vCPUs (Intel Xeon).", "r²SCAN single point, 6 runs: from 23 s (10 atoms, 936 k-points) to 9.4 min (40 atoms, 52 k-points, cell with vacuum) on 4 vCPUs, summing to 24 min.", "r²SCAN single point, 3 runs: from 9 s (10 atoms, 1,024 k-points) to 68 s (30 atoms, 78 k-points, cell with vacuum) on 16 vCPUs (Intel Xeon), summing to 1.9 min.", "Together these used 4.1 vCPU-hours and 4 s of an H100.", "These runs were for 5 cuts of its faces together."]}}